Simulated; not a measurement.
{"formula": "CaCeCuSe3", "space_group": "Cmcm", "property": "orbital make-up of the electronic states", "method": {"name": "r²SCAN+rVV10, with Löwdin's projections of the states", "program": "our DFT code", "known_error": "In our tests on 61 crystals, our DFT code and VASP agreed within 0.05 eV on a centre and 1 point on a share nine times in ten, but another choice of orbitals often changes a share by 10 to 60% of itself, and typically moves a centre by 0.1 eV, or by 0.3 for an early metal's d and 0.7 for a metal's p."}, "notes": ["Our DFT code projects the states on free atoms' orbitals, made orthogonal by Löwdin's method, and our own script averages over energy, so counts and shares are approximate.", "A shell's centre is the mean energy of the middle 80% of its filled states, over all its element's atoms, and its marks are the means around their 10% and 90% points. Its count includes its share of the bonds, so a formally empty shell has one too.", "Energies are from the valence-band top, and states are counted down to −12 eV, or −17 for Ce 5d and Se 4p. A shell may have gaps between its marks, so its centre is a mean and needn't be a level. Weight in a distant band can pull a mark far out, and the centre too.", "The shares of the highest filled and the lowest empty state are means over any states that are degenerate with them. Those within 0.3 eV can differ, since a flatter band nearby can outweigh that state.", "The rest of the states lies in shells that aren't named, such as most elements' outer s, or in no orbital, as between the atoms. Most metals' empty p shells aren't projected on, so their neighbours' counts and shares take in part of that weight.", "The empty d shell of Ca is projected on for the shares, and not for the counts.", "The d shells of Ca and Ce are wide enough to take in part of the neighbours' states, so their weight in the filled states can be too high.", "These states are calculated without spin–orbit coupling, which would split Ce 4f and Se 4p.", "The remaining notes are on the crystal's structure and ground state.", "r²SCAN leaves the 4f electron of trivalent Ce at the Fermi level, which can make an insulator a metal. A partly filled 4f shell has several states in r²SCAN, and a calculation can end in one that is up to 0.1 eV per atom above the lowest.", "Beside the open 4f shell of trivalent Ce, Eu or Yb, the gap in r²SCAN+rVV10 usually opens at the 4f levels, and was 4 to 8 times too narrow in our tests on five oxides.", "r²SCAN+rVV10 can choose the wrong magnetic order, or give one to a crystal that really has none."], "caution": "The crystal's structure or ground state is in some doubt; see the notes after the results.", "structure": {"cell": {"a": 4.062, "b": 13.045, "c": 11.053}, "sites": [["Ca", "4c", 0, 0.2451, 0.25], ["Ce", "4a", 0, 0, 0], ["Cu", "4c", 0, 0.5263, 0.25], ["Se", "4c", 0, 0.9145, 0.25], ["Se", "8f", 0, 0.3527, 0.5824]], "relaxed_in": "r²SCAN+rVV10", "starting_structure": "a calculated one from the Open Quantum Materials Database"}, "values": {"filled_shells": {"Ce 5d": {"electrons_per_atom": 1.9, "centre_eV": null, "lower_mark_eV": null, "upper_mark_eV": -1.7}, "Ce 4f": {"electrons_per_atom": 1.3, "centre_eV": -0.22, "lower_mark_eV": -2.2, "upper_mark_eV": 0.0}, "Cu 3d": {"electrons_per_atom": 9.7, "centre_eV": -2.69, "lower_mark_eV": -4.0, "upper_mark_eV": -1.5}, "Se 4p": {"electrons_per_atom": 4.9, "centre_eV": -3.42, "lower_mark_eV": -5.0, "upper_mark_eV": -1.6}}, "shares_within_0.3_eV_of_the_valence_band_top_percent": {"Ce 4f": 98, "Cu 3d": 1}, "shares_within_0.3_eV_of_the_conduction_band_bottom_percent": {"Ce 5d": 49, "Ce 4f": 21, "Ca 3d": 17, "Se 4p": 5, "Cu 3d": 3, "the rest": 5}, "shares_of_the_highest_filled_state_percent": {"Ce 4f": 98, "Se 4p": 1, "Cu 3d": 1}, "shares_of_the_lowest_empty_state_percent": {"Ce 5d": 60, "Ca 3d": 21, "Se 4p": 8, "Cu 3d": 6, "the rest": 5}}, "ground_state": {"method": "r²SCAN+rVV10", "program": "our DFT code", "energy_above_hull_meV_per_atom": 38, "magnetic_order": "antiferromagnetic", "kind_of_order_is_decided_in_this_method": false}, "notes_on_the_results": {"notes": ["Part of Ce 5d lies far down, among the s bands, which pull its lower mark down to −12.0 eV, and can pull its centre too, which comes out at −4.25 eV, so neither is given as a value.", "The remaining notes are on the crystal's structure and ground state.", "The magnetic order is undecided, since the states that were compared may fill their orbitals differently."]}, "run_times": {"this_property": ["Our DFT code, r²SCAN+rVV10 single point with density of states, 2 runs (24 atoms, 80 k-points, 576-point k-mesh for the density of states, spin-polarised): 21 to 33 min each on 16 vCPUs (Intel Xeon).", "Of these, the runs added for the analysis of the shells (methods run: r²SCAN+rVV10) used 5.7 vCPU-hours.", "Of these, the runs added for the analysis of the band edges (methods run: r²SCAN+rVV10) used 8.8 vCPU-hours.", "A calculation may also rest on runs that weren't added for it."]}}